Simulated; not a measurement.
{"material": "amorphous SiO₂/largely crystalline HfO₂ with an oxide layer of Ta", "family": "dipole layers between amorphous silica and largely crystalline hafnia", "design": {"dopant": "Ta", "codopant": null, "share": 50}, "added_cations_1e14_per_cm2": {"Ta": 7.26}, "method": "Learned potentials made this structure. NEP89 quenched the two films, and PET-MAD relaxed them, and then, with every mass set to 25 u, melted the middle of the stack at 5000 K, held it at 3200 K for 4.5 ps, cooled it to 1400 K in 9 ps and then to 100 K, and relaxed it. r²SCAN at 500 eV (PAW, Γ point, dipole correction) then relaxed it for up to 12 steps, towards 0.12 eV/Å. Atoms tagged 0 stayed where the potentials put them, and those tagged 2 moved as one body. The undoped stacks' and crystalline oxides' values were calculated beforehand in the DFT code, with the same PAW files. A threshold shift is the vacuum step of a blank, which is the same stack with a layer of HfO₂, less this stack's.", "check_against_measurements": "This method missed its check: for six elements, differences between mean shifts were 0.32 V off, where 0.25 was allowed and predicting no change gives 0.44. That supports a large change's direction, and not its size. The other quantities are unchecked.", "limits": "There is no silicon channel, gate metal or fixed charge, and the layer was put at the interface by hand. The potentials have no explicit long-range electrostatics. PET-MAD's energies favour large dipoles more than r²SCAN's do, so it probably exaggerates differences between layers. The slab's free faces can set its gap. The melt's height is fixed by an assumed volume for each oxide, which the added thickness mostly repeats.", "note": "This is one small glass. Its step scatters from glass to glass by 0.6 to 1.2 V, depending on the layer, so only the mean of many is a prediction. A state's shares are as the DFT code divides it among the atoms, and another division would give other shares.", "zero_of_the_shifts": "The blank only adds HfO₂ to HfO₂, which should shift nothing, yet its vacuum step lies 0.26 ± 0.05 V from that of the stack with no layer, for an unknown cause. So the zero of these shifts is unsure by about that much, and those from the blank were mostly more negative than the measured ones. This layer's mean shift is negative from the blank and positive from the stack with no layer, so the calculation doesn't show which way it moves a threshold.", "threshold_shift_of_all_cells_V": {"mean": -0.119, "standard_error": 0.067, "cells": 127, "mean_from_the_stack_with_no_layer": 0.142}, "r2SCAN": {"vacuum_step_hafnia_less_silica_eV": -1.597, "slab_gap_eV": 3.965, "highest_filled_state_shares": {"O": 0.94, "Si": 0.0, "Hf": 0.05, "Ta": 0.0}, "lowest_empty_state_shares": {"O": 0.35, "Si": 0.01, "Hf": 0.1, "Ta": 0.55}, "threshold_shift_V": 0.18, "largest_force_left_eV_per_angstrom": 0.107, "dopants": {"Ta": {"effective_coordination_number": 5.16, "oxygen_bond_angstrom": 1.938, "share_of_its_oxygens_on_Si": 0.35, "share_of_its_oxygens_on_Hf": 0.5}}, "Si_O_Si_bridges": 42, "oxygens_on_one_Si": 12, "O_O_bonds": 0}, "structure_from_the_learned_potentials": {"cell_angstrom": [10.5, 10.5, 30.0], "elements": "O O O O O O Si O O O O O Si Si O O Si O O Si O O Si Si O O O Si O Si Si O O O O O Si O O O Si O O Si Si Si O Si Si Si Si Si O O Si Si O O O O O Si O O Si O O O O O O O Hf O Hf Hf O Hf Hf Hf O Hf O O O O O O O Hf Hf O Hf Hf O O O O Hf O O O Hf O O O O Hf O O O O O Hf O O O Hf Hf Hf O Hf O O O Hf Hf O O O O O O O O O O Hf Hf O O O Hf O Ta O O O Ta O O O O Ta O O O O Ta Ta O O O Ta O O Ta O O O O Ta", "tags": "1101110100001111010000111111010101100110101000101111100111111001100000012111212122221221212121112122112121121112211121111222212211221222212111221111111111111111111111111111", "positions_angstrom": [[1.069, 5.382, 11.547], [2.229, 10.079, 13.426], [5.738, 10.232, 6.408], [7.503, 7.032, 12.103], [5.447, 3.606, 12.019], [4.833, 1.611, 10.404], [6.43, 6.566, 7.636], [3.059, 3.7, 12.755], [1.25, 0.537, 7.521], [0.655, 1.933, 5.401], [3.642, 8.702, 6.846], [6.142, 5.999, 9.158], [7.909, 5.545, 12.49], [5.072, 6.782, 10.14], [10.064, 1.26, 9.181], [2.996, 7.221, 18.848], [0.728, 7.141, 8.037], [2.27, 1.891, 9.542], [9.621, 7.134, 5.491], [8.644, 1.46, 8.376], [10.139, 5.967, 7.795], [3.02, 0.403, 5.728], [4.336, 4.667, 12.416], [3.701, 7.768, 17.455], [8.182, 9.309, 11.074], [7.326, 1.99, 11.591], [10.04, 7.549, 11.668], [2.206, 3.261, 14.076], [0.461, 9.756, 5.296], [6.925, 8.479, 11.737], [0.999, 1.764, 8.558], [4.374, 5.807, 11.256], [2.16, 6.698, 7.385], [1.025, 7.236, 9.599], [7.676, 4.604, 11.182], [4.944, 6.432, 6.922], [1.363, 0.512, 5.905], [7.991, 2.678, 9.267], [7.155, 9.488, 15.519], [7.773, 0.113, 8.15], [3.544, 0.866, 9.759], [8.379, 9.39, 5.979], [0.14, 7.016, 19.096], [7.14, 9.61, 7.036], [4.124, 10.233, 6.786], [3.674, 7.267, 7.557], [5.206, 1.144, 12.936], [10.28, 2.947, 6.386], [0.966, 6.978, 11.18], [9.587, 9.093, 11.886], [1.964, 9.597, 11.907], [8.234, 3.116, 10.816], [0.701, 3.464, 13.514], [0.056, 8.493, 7.442], [9.87, 8.713, 5.989], [5.695, 2.047, 11.715], [0.401, 9.977, 11.506], [2.094, 7.952, 11.845], [7.155, 5.299, 13.882], [6.308, 4.456, 16.167], [9.81, 3.238, 11.29], [9.252, 5.818, 6.438], [8.962, 2.128, 6.924], [5.705, 8.146, 10.745], [0.046, 4.318, 12.282], [9.746, 4.379, 5.795], [3.961, 7.389, 9.152], [6.796, 8.162, 7.7], [7.65, 5.815, 6.844], [4.055, 0.388, 8.279], [0.745, 3.134, 7.701], [2.976, 10.237, 10.794], [5.2, 6.714, 23.174], [0.07, 4.603, 19.16], [6.932, 8.379, 20.597], [8.884, 5.886, 19.214], [5.199, 2.83, 24.648], [6.336, 2.346, 16.863], [3.449, 4.126, 24.278], [1.717, 0.428, 19.405], [1.7, 2.83, 24.65], [6.951, 9.377, 24.275], [10.45, 0.347, 22.889], [6.95, 2.876, 22.693], [2.694, 4.417, 18.518], [5.202, 8.082, 24.645], [5.199, 0.022, 24.7], [1.684, 1.753, 21.033], [3.448, 2.875, 22.693], [2.504, 2.701, 17.081], [3.45, 9.376, 24.275], [8.716, 9.514, 20.758], [6.947, 4.126, 24.277], [10.385, 3.1, 20.563], [7.427, 7.361, 18.859], [1.722, 9.464, 20.89], [3.45, 0.348, 22.886], [8.695, 1.737, 20.908], [8.698, 6.712, 23.175], [10.453, 8.126, 22.689], [2.38, 1.853, 14.901], [5.295, 9.59, 20.754], [10.45, 9.374, 24.276], [1.813, 6.91, 21.044], [3.451, 5.598, 22.888], [3.436, 9.889, 19.156], [5.224, 7.126, 21.039], [1.699, 6.712, 23.173], [9.159, 9.307, 13.428], [8.42, 4.272, 20.37], [1.985, 0.697, 17.09], [8.7, 8.081, 24.646], [8.699, 0.023, 24.704], [6.681, 3.272, 20.658], [6.749, 1.589, 15.065], [2.816, 8.697, 16.528], [10.451, 2.874, 22.695], [8.874, 0.467, 19.264], [10.472, 8.425, 20.603], [5.141, 0.531, 19.24], [6.783, 6.964, 16.271], [5.201, 1.463, 23.175], [3.451, 8.125, 22.691], [1.699, 5.272, 24.7], [5.199, 5.272, 24.702], [3.441, 3.202, 20.573], [1.7, 1.462, 23.177], [8.701, 2.831, 24.65], [0.592, 3.113, 16.709], [5.083, 1.754, 21.034], [8.696, 5.272, 24.704], [6.948, 5.598, 22.888], [1.746, 4.345, 20.923], [6.953, 8.126, 22.69], [1.699, 8.08, 24.644], [6.952, 0.35, 22.887], [1.701, 0.021, 24.703], [3.589, 8.377, 20.611], [10.449, 4.126, 24.279], [4.023, 6.381, 16.643], [5.06, 4.339, 20.537], [8.747, 6.973, 21.049], [8.702, 1.463, 23.178], [10.447, 5.598, 22.89], [2.348, 10.213, 15.389], [9.143, 7.136, 15.193], [6.402, 2.331, 18.954], [4.405, 3.139, 16.541], [4.531, 4.92, 15.67], [0.742, 9.112, 15.348], [2.635, 4.278, 15.314], [5.337, 0.732, 17.258], [8.729, 3.712, 15.255], [6.974, 8.536, 17.252], [4.58, 5.407, 13.86], [8.37, 1.768, 17.495], [9.444, 5.279, 12.944], [0.062, 1.808, 19.082], [9.402, 9.104, 15.304], [9.543, 2.314, 16.117], [0.032, 9.83, 19.059], [7.016, 9.984, 18.917], [8.875, 9.021, 17.202], [1.643, 5.684, 19.487], [3.306, 1.95, 18.952], [5.118, 8.45, 17.818], [8.042, 5.615, 15.588], [8.564, 5.253, 17.383], [9.706, 0.67, 15.298], [4.262, 10.141, 15.06], [6.333, 9.264, 13.005], [5.904, 0.05, 14.349]]}, "structure_after_r2SCAN": {"cell_angstrom": [10.5, 10.5, 30.0], "elements": "O O O O O O Si O O O O O Si Si O O Si O O Si O O Si Si O O O Si O Si Si O O O O O Si O O O Si O O Si Si Si O Si Si Si Si Si O O Si Si O O O O O Si O O Si O O O O O O O Hf O Hf Hf O Hf Hf Hf O Hf O O O O O O O Hf Hf O Hf Hf O O O O Hf O O O Hf O O O O Hf O O O O O Hf O O O Hf Hf Hf O Hf O O O Hf Hf O O O O O O O O O O Hf Hf O O O Hf O Ta O O O Ta O O O O Ta O O O O Ta Ta O O O Ta O O Ta O O O O Ta", "tags": "1101110100001111010000111111010101100110101000101111100111111001100000012111212122221221212121112122112121121112211121111222212211221222212111221111111111111111111111111111", "positions_angstrom": [[1.14, 5.381, 11.51], [2.284, 10.06, 13.398], [5.738, 10.232, 6.408], [7.575, 7.06, 12.022], [5.496, 3.646, 11.99], [4.851, 1.68, 10.357], [6.43, 6.566, 7.636], [3.114, 3.714, 12.718], [1.25, 0.537, 7.521], [0.655, 1.933, 5.401], [3.642, 8.702, 6.846], [6.142, 5.999, 9.158], [7.967, 5.58, 12.439], [5.098, 6.818, 10.127], [10.064, 1.257, 9.175], [2.993, 7.288, 18.803], [0.728, 7.141, 8.037], [2.27, 1.886, 9.541], [9.621, 7.134, 5.491], [8.644, 1.46, 8.376], [10.139, 5.967, 7.795], [3.02, 0.403, 5.728], [4.381, 4.698, 12.392], [3.735, 7.803, 17.42], [8.285, 9.318, 11.014], [7.358, 2.013, 11.562], [10.136, 7.555, 11.717], [2.241, 3.274, 14.022], [0.461, 9.756, 5.296], [7.007, 8.512, 11.66], [0.999, 1.764, 8.558], [4.414, 5.855, 11.258], [2.16, 6.698, 7.385], [1.022, 7.257, 9.594], [7.717, 4.626, 11.146], [4.944, 6.432, 6.922], [1.363, 0.512, 5.905], [7.998, 2.693, 9.243], [7.186, 9.513, 15.453], [7.773, 0.113, 8.15], [3.569, 0.893, 9.746], [8.379, 9.39, 5.979], [0.132, 7.075, 19.034], [7.14, 9.61, 7.036], [4.124, 10.233, 6.786], [3.674, 7.267, 7.557], [5.235, 1.174, 12.879], [10.28, 2.947, 6.386], [1.038, 6.984, 11.17], [9.673, 9.103, 11.856], [2.042, 9.59, 11.874], [8.265, 3.137, 10.783], [0.739, 3.461, 13.453], [0.056, 8.493, 7.442], [9.87, 8.713, 5.989], [5.726, 2.089, 11.664], [0.49, 9.971, 11.46], [2.197, 7.947, 11.799], [7.192, 5.375, 13.828], [6.325, 4.496, 16.112], [9.85, 3.254, 11.229], [9.252, 5.818, 6.438], [8.962, 2.128, 6.924], [5.77, 8.184, 10.682], [0.094, 4.325, 12.223], [9.746, 4.379, 5.795], [3.961, 7.389, 9.152], [6.796, 8.162, 7.7], [7.65, 5.815, 6.844], [4.055, 0.388, 8.279], [0.745, 3.134, 7.701], [3.064, 10.254, 10.795], [5.191, 6.789, 23.122], [0.058, 4.66, 19.14], [6.929, 8.439, 20.54], [8.882, 5.938, 19.166], [5.19, 2.905, 24.596], [6.35, 2.393, 16.802], [3.44, 4.201, 24.226], [1.716, 0.483, 19.363], [1.691, 2.906, 24.598], [6.942, 9.452, 24.223], [10.441, 0.422, 22.837], [6.94, 2.952, 22.641], [2.648, 4.483, 18.416], [5.193, 8.158, 24.594], [5.19, 0.098, 24.648], [1.685, 1.825, 20.982], [3.439, 2.951, 22.641], [2.507, 2.742, 17.029], [3.441, 9.452, 24.223], [8.711, 9.582, 20.712], [6.938, 4.202, 24.226], [10.369, 3.157, 20.511], [7.46, 7.433, 18.8], [1.719, 9.528, 20.845], [3.441, 0.424, 22.834], [8.683, 1.802, 20.856], [8.689, 6.788, 23.124], [10.444, 8.202, 22.637], [2.421, 1.863, 14.838], [5.303, 9.662, 20.707], [10.441, 9.449, 24.225], [1.796, 6.978, 20.989], [3.442, 5.674, 22.836], [3.439, 9.957, 19.12], [5.219, 7.197, 20.98], [1.69, 6.788, 23.121], [9.23, 9.339, 13.389], [8.397, 4.333, 20.315], [2.013, 0.738, 17.044], [8.691, 8.157, 24.594], [8.69, 0.098, 24.653], [6.667, 3.332, 20.599], [6.798, 1.626, 15.015], [2.872, 8.731, 16.472], [10.442, 2.949, 22.644], [8.872, 0.52, 19.212], [10.469, 8.484, 20.547], [5.142, 0.596, 19.183], [6.777, 7.025, 16.235], [5.192, 1.538, 23.123], [3.442, 8.201, 22.639], [1.69, 5.347, 24.649], [5.19, 5.348, 24.65], [3.438, 3.263, 20.534], [1.69, 1.538, 23.125], [8.692, 2.907, 24.598], [0.595, 3.132, 16.632], [5.081, 1.824, 20.984], [8.687, 5.347, 24.652], [6.939, 5.674, 22.836], [1.758, 4.418, 20.873], [6.944, 8.202, 22.638], [1.69, 8.156, 24.592], [6.943, 0.426, 22.835], [1.692, 0.097, 24.651], [3.591, 8.448, 20.56], [10.44, 4.202, 24.227], [4.045, 6.422, 16.618], [5.051, 4.4, 20.474], [8.749, 7.036, 20.996], [8.693, 1.539, 23.126], [10.438, 5.674, 22.838], [2.407, 10.244, 15.348], [9.152, 7.193, 15.18], [6.406, 2.395, 18.89], [4.416, 3.165, 16.49], [4.534, 4.95, 15.642], [0.772, 9.17, 15.355], [2.648, 4.295, 15.262], [5.354, 0.777, 17.204], [8.74, 3.784, 15.188], [6.984, 8.61, 17.202], [4.628, 5.423, 13.839], [8.387, 1.821, 17.439], [9.496, 5.288, 12.887], [0.06, 1.872, 19.037], [9.44, 9.165, 15.271], [9.534, 2.366, 16.038], [0.033, 9.886, 19.024], [7.017, 10.04, 18.868], [8.875, 9.121, 17.167], [1.635, 5.743, 19.431], [3.305, 2.018, 18.908], [5.138, 8.493, 17.822], [8.044, 5.68, 15.552], [8.571, 5.291, 17.342], [9.699, 0.715, 15.234], [4.329, 10.178, 15.008], [6.42, 9.312, 12.925], [5.96, 0.086, 14.276]]}, "run_times": ["melt and quench of 2 cells with the learned potential PET-MAD, 64 runs (172 atoms): 2,169 to 5,211 s each on 4 vCPUs (AMD EPYC, Intel Xeon).", "r²SCAN relaxation, 128 runs (172 atoms): 123 to 933 s each on 16 vCPUs (AMD EPYC, Intel Xeon).", "HSE06 single point, 4 runs (172 atoms): 501 to 856 s each on 16 vCPUs (AMD EPYC, Intel Xeon)."]}